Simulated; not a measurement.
{"formula": "Rb3B6O10Br", "space_group": "R3m", "property": "relaxed structure and formation energy", "method": {"name": "r²SCAN", "program": "dft", "known_error": "On oxides and halides in our tests, it missed measured formation enthalpies by 0.07 eV per atom and volumes by 1% on average. Its competing phases and elements may have used any of our builds. Put on one zero, their energies agreed within 0.13 meV per atom in nine of ten, but about one magnetic run in fifty ended in another state."}, "notes": ["A learned potential took the relaxation's first steps, and DFT finished it. No distortion of lower symmetry was looked for, except any that an order of spins or orbitals brings, so the crystal may be unstable against one.", "The hull is built from a list of measured and predicted phases of these elements, in the same method. Most of those were relaxed by a learned potential and then loosely by DFT, which in a few left the potential's cell as it was.", "A label such as B1 counts that element's sites, in the structure's order.", "Our list of phases has no other structure of this formula, so none was compared.", "The gap in r²SCAN is typically 20 to 30% too narrow, by our tests."], "structure": {"cell": {"a": 10.294, "c": 9.058}, "sites": [["Rb", "9b", 0.1522, 0.8478, 0], ["B", "9b", 0.1468, 0.8532, 0.5546], ["B", "9b", 0.2461, 0.7539, 0.3405], ["O", "3a", 0, 0, 0.6777], ["O", "9b", 0.217, 0.783, 0.4909], ["O", "18c", 0.105, 0.438, 0.2606], ["Br", "3a", 0, 0, 0.2284]], "relaxed_in": "r²SCAN", "before_relaxation": {"source": "a guess, made by putting other elements into another crystal's structure, and relaxing or resizing it with learned potentials", "space_group": "R3m", "cell": {"a": 10.292, "c": 9.127}, "sites": [["Rb", "9b", 0.1554, 0.8446, 0], ["B", "9b", 0.1469, 0.8531, 0.5593], ["B", "9b", 0.2459, 0.7541, 0.345], ["O", "3a", 0, 0, 0.6819], ["O", "9b", 0.2165, 0.7835, 0.4939], ["O", "18c", 0.105, 0.4379, 0.265], ["Br", "3a", 0, 0, 0.2117]]}}, "values": {"formation_energy_eV_per_atom": -2.52, "energy_above_hull_meV_per_atom": 4, "cohesive_energy_eV_per_atom": 5.98, "band_gap_eV": 5.84, "gap_is_direct": false, "least_direct_gap_eV": 5.86, "density_g_per_cm3": 3.36, "volume_Å3_per_atom": 13.86, "magnetic_order": "none", "dimensions_of_bonding": 3, "is_polar": true, "nearest_neighbours_Å": {"B–O": 1.36, "Rb–O": 2.88, "Rb–Br": 3.37}, "neighbours": {"Rb": "6 O (2 at 2.88, 2 at 2.89 and 2 at 2.93 Å) and 2 Br at 3.37 and 3.41 Å", "B1": "3 O (2 at 1.36 and 1 at 1.38 Å)", "B2": "4 O (3 at 1.46 and 1 at 1.56 Å)", "O1": "3 B at 1.56 Å", "O2 and O3": "2 B at 1.36 to 1.46 Å (127 to 136° apart) and 2 Rb at 2.88 to 2.93 Å", "Br": "6 Rb (3 at 3.37 and 3 at 3.41 Å)"}, "shortest_distances_of_other_pairs_Å": {"Rb–B": 3.23}, "lowest_mixture_of_other_formulas": [{"formula": "RbB3O5", "space_group": "P2_12_12_1", "share_of_atoms": 0.9, "formation_energy_eV_per_atom": -2.583, "structure_is_from": "the Materials Project"}, {"formula": "RbBr", "space_group": "Fm-3m", "share_of_atoms": 0.1, "formation_energy_eV_per_atom": -1.989, "structure_is_from": "the Materials Project"}], "energy_above_that_mixture_meV_per_atom": 4}, "notes_on_the_results": {"notes": ["Through its 3 O, B1 shares corners with 3 B (B–O–B 127 to 136°). Through its 4 O, B2 shares corners with 5 B (B–O–B 120 to 136°). That count leaves out Rb and Br.", "The formation energy is relative to bcc Rb, α-rhombohedral B, O₂ molecules and solid Br₂.", "No moments survive from a start with parallel spins.", "The band gap is indirect, from a point near k = (0.17, 0.15, 0.01) to Γ. At their nearest, the two edges' k-points lie 0.20 Å⁻¹ apart. The least direct gap lies at Γ. Here k is in the reciprocal axes of the conventional cell."]}, "run_times": {"relaxation_and_ground_state": ["The learned potential PET-MAD, first guess at the structure, which DFT may not use (20 atoms): 9 s on 4 vCPUs (AMD EPYC).", "r²SCAN single point, 2 runs (20 atoms): 31 s (175 k-points) and 33 s (54 k-points, spin-polarised) on 4 vCPUs (Intel Xeon).", "r²SCAN relaxation (20 atoms, 54 k-points, 6 steps): 10 s on 16 vCPUs (Intel Xeon).", "r²SCAN single point with band energies (20 atoms, 54 k-points, bands at 40 k-points): 15 s on 16 vCPUs (Intel Xeon).", "r²SCAN single point with band energies, 2 runs (20 atoms, 54 k-points): 19 s (bands at 14 k-points) and 23 s (bands at 15 k-points) on 4 vCPUs (Intel Xeon).", "Together these used 14 vCPU-minutes."]}}